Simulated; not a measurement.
{"material": "amorphous SiO₂/largely crystalline HfO₂ with an oxide layer of 75% Ge and 25% Ca", "family": "dipole layers between amorphous silica and largely crystalline hafnia", "design": {"dopant": "Ge", "codopant": "Ca", "share": 25}, "added_cations_1e14_per_cm2": {"Ca": 1.81, "Ge": 5.44}, "method": "Learned potentials made this structure. NEP89 quenched the two films, and PET-MAD relaxed them, and then, with every mass set to 25 u, melted the middle of the stack at 5000 K, held it at 3200 K for 4.5 ps, cooled it to 1400 K in 9 ps and then to 100 K, and relaxed it. r²SCAN at 500 eV (PAW, Γ point, dipole correction) then relaxed it for up to 12 steps, towards 0.12 eV/Å. Atoms tagged 0 stayed where the potentials put them, and those tagged 2 moved as one body. The undoped stacks' and crystalline oxides' values were calculated beforehand in the DFT code, with the same PAW files. A threshold shift is the vacuum step of a blank, which is the same stack with a layer of HfO₂, less this stack's.", "check_against_measurements": "This method missed its check: for six elements, differences between mean shifts were 0.32 V off, where 0.25 was allowed and predicting no change gives 0.44. That supports a large change's direction, and not its size. The other quantities are unchecked. No measured shift was compared for Ca. No measured shift was compared for Ge.", "limits": "There is no silicon channel, gate metal or fixed charge, and the layer was put at the interface by hand. The potentials have no explicit long-range electrostatics. PET-MAD's energies favour large dipoles more than r²SCAN's do, so it probably exaggerates differences between layers. The slab's free faces can set its gap. The melt's height is fixed by an assumed volume for each oxide, which the added thickness mostly repeats.", "note": "This is one small glass. Its step scatters from glass to glass by 0.6 to 1.2 V, depending on the layer, so only the mean of many is a prediction. A state's shares are as the DFT code divides it among the atoms, and another division would give other shares.", "zero_of_the_shifts": "The blank only adds HfO₂ to HfO₂, which should shift nothing, yet its vacuum step lies 0.26 ± 0.05 V from that of the stack with no layer, for an unknown cause. So the zero of these shifts is unsure by about that much, and those from the blank were mostly more negative than the measured ones. This layer's mean shift is negative from the blank and positive from the stack with no layer, so the calculation doesn't show which way it moves a threshold.", "threshold_shift_of_all_cells_V": {"mean": -0.26, "standard_error": 0.087, "cells": 128, "mean_from_the_stack_with_no_layer": 0.005}, "r2SCAN": {"vacuum_step_hafnia_less_silica_eV": -1.769, "slab_gap_eV": 3.715, "highest_filled_state_shares": {"O": 0.94, "Si": 0.04, "Hf": 0.0, "Ge": 0.0, "Ca": 0.02}, "lowest_empty_state_shares": {"O": 0.56, "Si": 0.02, "Hf": 0.16, "Ge": 0.24, "Ca": 0.02}, "threshold_shift_V": 0.853, "largest_force_left_eV_per_angstrom": 0.124, "dopants": {"Ca": {"effective_coordination_number": 3.67, "oxygen_bond_angstrom": 2.314, "share_of_its_oxygens_on_Si": 0.56, "share_of_its_oxygens_on_Hf": 0.33}, "Ge": {"effective_coordination_number": 4.4, "oxygen_bond_angstrom": 1.791, "share_of_its_oxygens_on_Si": 0.32, "share_of_its_oxygens_on_Hf": 0.64}}, "Si_O_Si_bridges": 42, "oxygens_on_one_Si": 12, "O_O_bonds": 0}, "structure_from_the_learned_potentials": {"cell_angstrom": [10.5, 10.5, 29.0], "elements": "O O O O O O O O O O Si O O Si O Si O Si Si Si O O Si O Si Si O O O O O O O O O Si Si Si Si O O O O Si Si Si Si O O O O O O Si O Si Si Si O Si Si O O O Si O O O O O O O O O Hf O O Hf O O O O Hf Hf O Hf Hf O O O O O O O Hf Hf Hf O O O Hf O O O O Hf O O O O O Hf Hf O O O O Hf O O O Hf Hf O O Hf Hf O O O Hf O Hf O O Hf Hf O Hf O Hf O O O O O O O Ge O O O O O O Ge Ge O O Ge Ge Ge O O Ca Ca", "tags": "1111110101100110011011001100011111101000000011001010110101000101010000002122121222221111211211111221122111122212122222112121221122222111112122111111111111111111111111", "positions_angstrom": [[4.199, 6.254, 10.708], [3.506, 5.163, 15.697], [9.351, 10.223, 10.804], [1.287, 0.535, 10.025], [2.874, 5.374, 12.61], [0.878, 9.267, 15.315], [4.453, 9.65, 6.766], [7.68, 0.91, 12.672], [8.537, 1.467, 6.317], [8.48, 7.039, 10.507], [6.04, 6.162, 13.856], [7.376, 3.233, 5.004], [0.946, 4.693, 7.006], [2.182, 1.896, 13.126], [5.409, 0.386, 10.673], [6.876, 3.673, 8.928], [5.668, 2.308, 6.529], [4.534, 1.527, 11.478], [1.827, 2.066, 10.258], [7.638, 4.477, 6.045], [7.535, 4.663, 9.986], [6.992, 2.094, 9.387], [7.037, 1.801, 5.789], [3.736, 7.984, 8.825], [0.072, 10.497, 14.608], [10.377, 10.305, 9.554], [4.227, 7.091, 6.418], [0.634, 2.072, 6.597], [2.06, 8.692, 6.899], [6.013, 7.97, 10.52], [2.659, 3.108, 14.093], [4.545, 2.068, 17.355], [5.684, 2.045, 14.787], [1.299, 2.434, 11.831], [9.785, 9.929, 13.338], [10.15, 5.696, 7.03], [7.281, 7.522, 11.453], [1.544, 3.213, 7.335], [5.978, 0.838, 9.176], [6.539, 0.26, 5.412], [0.088, 8.867, 8.732], [5.784, 6.479, 8.394], [7.687, 3.846, 7.543], [4.573, 2.698, 7.655], [8.04, 7.137, 16.126], [4.933, 7.173, 9.598], [0.469, 8.68, 7.15], [9.09, 5.178, 5.904], [7.025, 6.321, 12.551], [5.279, 3.87, 8.57], [2.75, 8.088, 12.18], [10.352, 9.984, 6.374], [3.414, 2.264, 10.57], [8.602, 10.151, 12.258], [9.738, 0.863, 8.504], [3.599, 6.761, 12.139], [5.798, 6.813, 6.787], [8.953, 5.541, 10.037], [4.536, 1.378, 8.611], [9.944, 0.983, 6.904], [3.575, 8.362, 7.236], [9.919, 4.87, 11.085], [6.461, 5.6, 5.958], [1.257, 0.951, 14.028], [6.073, 9.755, 6.629], [3.504, 0.948, 12.696], [9.519, 5.755, 8.523], [6.605, 8.215, 6.477], [3.15, 3.108, 6.994], [6.627, 10.364, 8.044], [1.504, 2.949, 8.923], [10.481, 7.232, 6.632], [4.664, 1.355, 22.178], [1.168, 5.454, 17.62], [1.162, 8.076, 23.568], [1.159, 9.33, 21.985], [7.388, 1.19, 16.741], [6.411, 5.491, 22.468], [6.227, 2.784, 19.546], [1.164, 6.604, 22.18], [6.41, 4.117, 23.938], [8.158, 9.332, 21.985], [9.911, 5.493, 22.468], [4.664, 2.824, 23.57], [2.88, 8.616, 20.362], [0.999, 4.2, 19.661], [8.396, 2.877, 16.117], [2.762, 5.105, 20.223], [8.161, 6.607, 22.178], [10.166, 2.729, 20.373], [9.528, 0.76, 15.612], [1.165, 4.079, 21.988], [5.554, 4.682, 14.204], [6.3, 0.007, 20.364], [3.187, 6.467, 17.419], [1.028, 9.009, 19.846], [6.122, 1.057, 18.472], [2.913, 1.677, 23.996], [2.911, 4.118, 23.946], [6.704, 5.158, 20.236], [8.19, 3.334, 19.926], [9.907, 1.678, 23.995], [2.913, 6.928, 23.996], [6.855, 3.962, 16.623], [7.814, 6.764, 17.68], [8.065, 6.61, 19.602], [4.345, 4.774, 17.912], [6.411, 9.368, 23.943], [8.162, 1.36, 22.17], [4.662, 6.607, 22.176], [4.441, 7.404, 18.521], [9.909, 0.242, 22.469], [4.583, 4.028, 19.734], [6.41, 6.926, 23.995], [9.911, 6.928, 23.994], [4.668, 9.331, 21.983], [4.659, 4.079, 21.987], [2.911, 0.242, 22.468], [6.78, 8.008, 20.123], [8.202, 1.302, 19.346], [1.161, 1.355, 22.185], [4.801, 8.828, 19.855], [4.663, 8.076, 23.568], [8.095, 3.181, 14.012], [2.912, 9.369, 23.937], [8.162, 2.826, 23.564], [10.343, 1.413, 18.867], [3.187, 8.054, 15.985], [8.162, 4.084, 21.982], [6.416, 1.675, 23.993], [8.161, 8.076, 23.569], [9.91, 4.12, 23.939], [6.414, 0.239, 22.467], [4.353, 10.463, 18.727], [3.47, 2.397, 19.726], [5.073, 3.622, 15.99], [8.195, 9.673, 19.833], [10.039, 10.489, 20.44], [1.162, 2.828, 23.572], [9.554, 8.024, 19.834], [2.912, 5.49, 22.473], [9.906, 9.369, 23.94], [9.686, 5.232, 20.152], [1.587, 8.162, 18.009], [1.658, 0.354, 19.235], [7.106, 9.684, 18.051], [6.765, 6.814, 15.166], [9.678, 10.106, 18.0], [0.209, 5.227, 16.142], [8.372, 8.712, 15.818], [9.09, 3.271, 18.063], [1.362, 2.704, 18.322], [9.334, 6.235, 15.688], [2.474, 0.404, 16.79], [1.062, 5.561, 14.591], [8.386, 10.168, 16.782], [2.634, 4.868, 14.225], [7.665, 8.844, 12.286], [10.213, 3.641, 15.636], [2.022, 9.217, 16.671], [6.73, 2.242, 13.406], [3.051, 1.294, 18.33], [5.589, 2.585, 12.095], [4.74, 7.087, 13.364], [3.434, 9.159, 13.866], [9.895, 4.307, 13.108]]}, "structure_after_r2SCAN": {"cell_angstrom": [10.5, 10.5, 29.0], "elements": "O O O O O O O O O O Si O O Si O Si O Si Si Si O O Si O Si Si O O O O O O O O O Si Si Si Si O O O O Si Si Si Si O O O O O O Si O Si Si Si O Si Si O O O Si O O O O O O O O O Hf O O Hf O O O O Hf Hf O Hf Hf O O O O O O O Hf Hf Hf O O O Hf O O O O Hf O O O O O Hf Hf O O O O Hf O O O Hf Hf O O Hf Hf O O O Hf O Hf O O Hf Hf O Hf O Hf O O O O O O O Ge O O O O O O Ge Ge O O Ge Ge Ge O O Ca Ca", "tags": "1111110101100110011011001100011111101000000011001010110101000101010000002122121222221111211211111221122111122212122222112121221122222111112122111111111111111111111111", "positions_angstrom": [[4.148, 6.102, 10.572], [3.586, 5.052, 15.434], [9.26, 10.163, 10.741], [1.25, 0.495, 10.015], [2.807, 5.224, 12.446], [0.753, 9.063, 15.18], [4.453, 9.65, 6.766], [7.512, 0.778, 12.571], [8.537, 1.467, 6.317], [8.467, 7.041, 10.445], [6.044, 5.922, 13.704], [7.376, 3.233, 5.004], [0.946, 4.693, 7.006], [2.167, 1.768, 13.073], [5.381, 0.308, 10.628], [6.876, 3.673, 8.928], [5.668, 2.308, 6.529], [4.478, 1.454, 11.396], [1.78, 2.029, 10.241], [7.638, 4.477, 6.045], [7.544, 4.654, 9.986], [6.988, 2.094, 9.391], [7.037, 1.801, 5.789], [3.736, 7.984, 8.825], [0.086, 10.381, 14.517], [10.341, 10.284, 9.544], [4.227, 7.091, 6.418], [0.634, 2.072, 6.597], [2.06, 8.692, 6.899], [5.945, 7.858, 10.591], [2.713, 2.965, 14.032], [4.508, 1.927, 17.264], [5.572, 1.836, 14.608], [1.282, 2.339, 11.813], [9.72, 9.958, 13.254], [10.15, 5.696, 7.03], [7.279, 7.441, 11.428], [1.544, 3.213, 7.335], [5.978, 0.838, 9.176], [6.539, 0.26, 5.412], [0.088, 8.867, 8.732], [5.784, 6.479, 8.394], [7.687, 3.846, 7.543], [4.573, 2.698, 7.655], [8.035, 6.901, 15.89], [4.897, 7.12, 9.58], [0.469, 8.68, 7.15], [9.09, 5.178, 5.904], [7.154, 6.175, 12.508], [5.279, 3.87, 8.57], [2.821, 7.969, 12.097], [10.352, 9.984, 6.374], [3.367, 2.209, 10.518], [8.522, 10.091, 12.191], [9.738, 0.863, 8.504], [3.568, 6.59, 12.009], [5.798, 6.813, 6.787], [8.96, 5.534, 10.022], [4.536, 1.378, 8.611], [9.944, 0.983, 6.904], [3.575, 8.362, 7.236], [9.916, 4.896, 11.093], [6.461, 5.6, 5.958], [1.293, 0.812, 14.001], [6.073, 9.755, 6.629], [3.493, 0.834, 12.61], [9.519, 5.755, 8.523], [6.605, 8.215, 6.477], [3.15, 3.108, 6.994], [6.627, 10.364, 8.044], [1.504, 2.949, 8.923], [10.481, 7.232, 6.632], [4.744, 0.98, 21.839], [1.184, 5.086, 17.421], [1.242, 7.701, 23.229], [1.24, 8.955, 21.646], [7.306, 0.882, 16.412], [6.491, 5.117, 22.128], [6.235, 2.431, 19.389], [1.244, 6.23, 21.841], [6.49, 3.742, 23.599], [8.238, 8.957, 21.646], [9.992, 5.118, 22.129], [4.744, 2.45, 23.23], [2.961, 8.275, 19.975], [1.207, 3.703, 19.335], [8.39, 2.595, 15.874], [2.863, 4.837, 19.946], [8.241, 6.233, 21.838], [10.28, 2.314, 19.972], [9.6, 0.622, 15.609], [1.245, 3.704, 21.649], [5.619, 4.415, 13.981], [6.372, -0.339, 20.054], [3.221, 6.276, 17.127], [1.072, 8.638, 19.53], [6.124, 0.793, 18.218], [2.994, 1.302, 23.656], [2.991, 3.743, 23.607], [6.793, 4.805, 19.914], [8.27, 2.981, 19.639], [9.987, 1.304, 23.656], [2.994, 6.554, 23.656], [6.826, 3.644, 16.455], [7.975, 6.539, 17.448], [8.187, 6.24, 19.361], [4.354, 4.569, 17.66], [6.491, 8.994, 23.604], [8.242, 0.985, 21.83], [4.742, 6.232, 21.837], [4.564, 7.26, 18.043], [9.989, -0.133, 22.129], [4.588, 3.678, 19.406], [6.49, 6.551, 23.656], [9.992, 6.553, 23.655], [4.748, 8.956, 21.644], [4.739, 3.705, 21.648], [2.991, -0.132, 22.129], [6.858, 7.648, 19.806], [8.221, 0.973, 18.998], [1.241, 0.98, 21.846], [4.883, 8.549, 19.503], [4.743, 7.701, 23.228], [8.03, 3.044, 13.84], [2.992, 8.994, 23.598], [8.242, 2.451, 23.225], [10.317, 1.022, 18.441], [3.197, 7.805, 15.609], [8.242, 3.709, 21.643], [6.496, 1.3, 23.653], [8.241, 7.702, 23.23], [9.99, 3.745, 23.6], [6.494, -0.135, 22.128], [4.327, 10.33, 18.622], [3.137, 2.281, 19.476], [5.037, 3.434, 15.791], [8.23, 9.29, 19.499], [10.072, 10.131, 20.093], [1.242, 2.453, 23.233], [9.652, 7.651, 19.59], [2.993, 5.115, 22.133], [9.987, 8.995, 23.601], [9.777, 4.816, 19.869], [1.629, 7.822, 17.662], [1.622, -0.027, 18.831], [7.0, 9.375, 17.764], [6.683, 6.527, 15.073], [9.568, 9.653, 17.728], [0.183, 4.978, 15.966], [8.286, 8.47, 15.486], [9.127, 2.956, 17.758], [1.39, 2.242, 17.8], [9.296, 5.984, 15.361], [2.699, 0.052, 16.461], [1.074, 5.459, 14.495], [8.278, 9.869, 16.522], [2.586, 4.716, 14.054], [7.644, 8.739, 12.296], [10.153, 3.462, 15.33], [2.058, 8.935, 16.348], [6.626, 2.168, 13.256], [2.963, 1.046, 18.022], [5.524, 2.553, 11.943], [4.777, 6.834, 13.183], [3.765, 9.022, 13.665], [9.474, 4.709, 13.151]]}, "run_times": ["melt and quench of 2 cells with the learned potential PET-MAD, 64 runs (166 atoms): 2,285 to 4,811 s each on 4 vCPUs (AMD EPYC, Intel Xeon).", "r²SCAN relaxation, 128 runs (166 atoms): 95 to 694 s each on 16 vCPUs (AMD EPYC, Intel Xeon).", "HSE06 single point, 4 runs (166 atoms): 393 to 558 s each on 16 vCPUs (AMD EPYC)."]}